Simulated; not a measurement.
{"step": "Ir(cod)(Cp)* → Ir(Cp)* + cod*", "abbreviations": {"cod": "1,5-cyclooctadiene, C8H12", "Cp": "cyclopentadienyl, C5H5"}, "face": "Ir(100)", "about": "Part of a network of reactions for the thermal atomic layer deposition of Ir on itself. The slab was cut from the crystal at rev-vdW-DF2's lattice (a = 3.859 Å), and is 7.7 Å thick, with its lowest 60% of atoms held. In rev-vdW-DF2 its surface energy is 22% above that of the lowest face that was tried, (111). In rev-vdW-DF2's tests of this slab with Cl, CO and an adatom, a finer k-mesh than the energies' moved an energy of adsorption by up to 0.009 eV (0.5%), a wider cell (where the site was the same) by 0.02 eV (0.9%), and more held layers by 0.06 eV (3.3%), where the percentages are of those energies' mean size. This face is as it was cut. A real clean Ir(100) takes on a denser, nearly hexagonal top layer, which many adsorbates undo, and which wasn't calculated.", "method": "Plane-wave PAW DFT in our DFT code. rev-vdW-DF2 made the structures and vibrations, from starts that learned potentials proposed, and r²SCAN+rVV10, optB88-vdW and RPBE are single points on those structures. optB88-vdW is close kin to rev-vdW-DF2, so their agreement shows little, and RPBE has no dispersion, so it binds large fragments too weakly. A star marks what is adsorbed. Each fragment is alone in its cell on a clean face, where a film that grows is crowded and rough. Energies are electronic, with no zero-point energy unless they say so. The slab is Ir125, with its lowest 75 atoms held, in a cell of 1.86 nm² by 27.5 Å, with a dipole correction. Its k-mesh is 2×2 shifted for structures and 3×3 shifted for energies, which are extrapolated from a Gaussian smearing of 0.2 eV. Each energy had a search for lower electronic states. rev-vdW-DF2's also tested for a magnet, and the other methods have spin only where it found one. Wavenumbers are with the slab held still, so by the reduced mass the stretch of a bond to one of its atoms is too low, by up to about half where that atom is much the lighter. Reactants and products are each at their lowest found, and apart, from runs that aren't among those timed here. For a metal complex that any cycle doses, a whole silane, H2, O2, O3 and N2O, that is only among the forms in which it lands from the gas. Free molecules and solids were relaxed in rev-vdW-DF2 too, in cells and meshes of their own, and each method has one cutoff for them and the slab. Atoms count as bonded within 1.22 times the sum of their covalent radii plus 0.1 Å, and hollows of different stacking aren't told apart.", "search": "The learned potential PET-MAD began 64 scans, and refined the lowest. Another learned potential climbed from 32 copies of the lowest tops. DFT tried 1 of the lowest paths, and a lower one may exist. Moves between sites and conformers are taken to be faster than the step. One calculator jumped between all these structures, which is the likely cause of any warning on its trajectory's energy.", "known_errors": ["Against 15 barriers of small molecules on Ru, Rh, Ir and NiAl, derived from measurements (three are those of functionals that match molecular beams, one of them RPBE), the mean absolute error was 0.41 eV (46% of the mean size) in rev-vdW-DF2, 0.50 (55%) in r²SCAN+rVV10, 0.35 (39%) in optB88-vdW and 0.16 (18%) in RPBE. On average rev-vdW-DF2 put the 7 from the gas 0.56 eV (77%) too low, the 5 splittings on the surface 0.29 eV (31%) too low and the 3 recombinations 0.28 eV (22%) too high. In rev-vdW-DF2, 29 differences between them of over 0.2 eV (0.87 on average) were 58% off, and 86% had the right sign. So rev-vdW-DF2 missed our pass mark (0.2 eV and 25%, with differences under 50% off and 85% right in sign). RPBE met it. Trends between faces are barely tested. No measured case had a halogen, a precursor or a large ligand, or was on Mo or a silicide.", "In all 26 whole reactions that were checked against tabulated enthalpies (of metal halides, carbonyls and RuO₄), all four methods put the way from the gaseous precursor to the film too far uphill, by a mean 1.6 to 1.9 eV a molecule (47% to 57% of the mean size). Their spread doesn't show this error, and how it's shared among the steps is unknown.", "A random 162 steps were searched again on PET-MAD alone, about three times as hard and from another seed. In rev-vdW-DF2 its top was over 0.1 eV lower (about 14% of a typical barrier) in 24, and that much higher in 11. Only 10 of the lower ones were converged saddles that lead to the products, and those were at most 0.5 eV lower.", "As a test of the program alone, VASP made r²SCAN+rVV10 single points on the same structures for 1099 steps of smaller fragments without spin. Its barriers differed from our DFT code's by a mean 0.004 eV (0.6% of their mean size), and by at most 0.03."], "outcome": "On the lowest proposed path DFT couldn't converge this step's saddle, so the barrier is only an estimate, which may be too high or too low. The top is no stationary point: DFT relaxed it with its reacting coordinates held where PET-MAD's path was highest, and with springs on any other bond within the adsorbate that was about to part. ", "reaction_energy_eV": {"rev-vdW-DF2": -3.32, "r²SCAN+rVV10": -3.62, "optB88-vdW": -3.33, "RPBE": -2.58, "range": "1.04 eV, 32% of their mean size (0.30 eV without RPBE)", "signs": "agree"}, "in_rev-vdW-DF2": {"apart": {"Ir(cod)(Cp)*": "C to 1 Ir (×5)", "Ir(Cp)*": "Ir to 4 Ir", "cod*": "C to 1 Ir (×4)"}, "at_the_top": {"bonds_to_the_slab_Å": {"C12–Ir(s)": [2.14], "C14–Ir(s)": [2.21], "C26–Ir(s)": [2.22], "C28–Ir(s)": [2.13], "C30–Ir(s)": [2.36], "H31–Ir(s)": [1.93]}, "own_bonds_Å": {"C2–C4": 1.35, "C4–C6": 1.51, "C6–C9": 1.56, "C9–C12": 1.53, "C12–C14": 1.5, "C14–C16": 1.52, "C2–C19": 1.51, "C16–C19": 1.58, "Ir1–C22": 2.07, "Ir1–C24": 2.23, "C22–C24": 1.44, "C24–C26": 1.5, "C26–C28": 1.51, "Ir1–C30": 2.02, "C22–C30": 1.48, "C28–C30": 1.51, "C30–H31": 1.14}, "bader_charge_e": -0.08, "bader_charges_e": {"Ir1": 0.17, "C2": -0.01, "C4": -0.08, "C6": 0.04, "C9": 0.05, "C12": -0.1, "C14": -0.1, "C16": 0.05, "C19": 0.04, "C22": -0.16, "C24": -0.05, "C26": -0.07, "C28": -0.09, "C30": -0.17}, "work_function_eV": {"clean": 5.81, "with_it": 4.62}, "d_band_centre_of_the_bonded_atoms_when_clean_eV": -2.03, "largest_move_of_a_slab_atom_Å": 0.12, "wavenumbers_cm-1": "59i 31 51 58 81 96 119 134 141 152 158 176 201 225 289 302 308 368 410 429 466 477 504 553 561 597 662 704 727 730 750 762 790 795 803 838 848 854 864 879 908 914 929 946 949 956 974 981 989 1016 1039 1045 1086 1099 1144 1147 1149 1167 1186 1194 1210 1219 1263 1266 1271 1292 1310 1316 1320 1335 1344 1411 1426 1429 1456 1605 2485 2561 2786 2902 2911 2937 2949 2951 2954 2975 2995 3002 3021 3023 3032 3060 3099"}}, "notes": ["Ir(cod)(Cp)* is taken as it lands from the gas, with no full bond from its Ir to the slab. A form with one may be much lower, and may be the one in which it lands on another face.", "Whatever has over nine atoms other than H is in a wider cell than the rest. Each energy is taken against its own cell's clean slab."], "run_times": ["a search for a fragment's poses with the learned potential PET-MAD (156 atoms): 2,049 s on 16 vCPUs (Intel Xeon).", "a search for a step's saddles with the learned potential PET-MAD (156 atoms): 6,831 s on 16 vCPUs (AMD EPYC).", "rev-vdW-DF2 search for a saddle and its ends in our DFT code, with the learned potential PET-MAD choosing the steps (156 atoms): 27,471 s on 16 vCPUs (Intel Xeon).", "rev-vdW-DF2 relaxation of a slab in our DFT code (125 atoms): 186 s on 16 vCPUs (Intel Xeon).", "a run of our DFT code that needed more memory, 2 runs (125 to 156 atoms): 246 to 365 s each on 16 vCPUs (AMD EPYC, Intel Xeon).", "rev-vdW-DF2 single point on a slab in our DFT code, with a search for lower electronic states, 2 runs (125 to 156 atoms): 473 to 1,316 s each on 32 vCPUs (AMD EPYC, Intel Xeon).", "r²SCAN+rVV10 single point on a slab in our DFT code, with a search for lower electronic states, 2 runs (125 to 156 atoms): 524 to 1,867 s each on 16 vCPUs (AMD EPYC, Intel Xeon).", "optB88-vdW single point on a slab in our DFT code, with a search for lower electronic states, 2 runs (125 to 156 atoms): 178 to 198 s each on 16 vCPUs (AMD EPYC).", "RPBE single point on a slab in our DFT code, with a search for lower electronic states, 2 runs (125 to 156 atoms): 165 to 272 s each on 16 vCPUs (AMD EPYC).", "rev-vdW-DF2 single point on a slab in our DFT code, with a search for lower electronic states (125 atoms): 92 s on 16 vCPUs (AMD EPYC).", "searches for saddles and their ends with a learned potential, and not DFT (156 atoms): 29 s on one shared H100.", "rev-vdW-DF2 force constants of an adsorbate by finite differences in our DFT code, 6 runs (156 atoms): 1,352 to 3,057 s each on 16 vCPUs (AMD EPYC, Intel Xeon)."]}